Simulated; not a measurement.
{"formula": "CuMg2GaS4", "space_group": "I-42m", "property": "point defect", "of": {"defect": "Zn on Ga's site"}, "method": {"name": "r²SCAN supercell at one k-point, searched from several starting structures in PBEsol, corrected for its size, and set against HSE06's band edges", "program": "VASP 6.6.1, with our DFT code for the band edges and the permittivity, and pydefect 0.10.1 for the correction", "known_error": "Twenty-four acceptors' levels were 0.26 eV from measured ones on average, and mostly too deep, and localised holes were up to 0.8 eV too deep; formation energies were 0.5 eV off for Schottky and Frenkel pairs, nearly all in halides, and a like calculation of neutral oxygen vacancies was 0.8 eV off."}, "notes": ["Charges from +1 to −1 were calculated, in a supercell of 48 atoms whose images lie 10.3 Å apart. There, at one mean-value k-point, away from Γ, VASP relaxed nine defect structures with PBEsol, and then, with r²SCAN, the best at each charge that the defect held. A relaxation stops, often at its first step in the second functional, once it is predicted to gain under 4 meV more in the first or 8 meV in the second, and that gain is counted. One that runs out of steps may have up to 50 meV left. The size correction (after Kumagai and Oba) uses a static permittivity of 7.5 to 7.7 by axis.", "The remaining notes are on the crystal's structure and ground state.", "r²SCAN puts Cu's and Ag's filled d levels too high, so such a compound's gap is typically 0.6 to 1.1 eV too narrow, and can close."], "caution": "Some of these results are doubtful; see the notes after them.", "structure": {"cell": {"a": 5.494, "c": 10.919}, "sites": [["Cu", "2a", 0, 0, 0], ["Mg", "4d", 0, 0.5, 0.25], ["Ga", "2b", 0, 0, 0.5], ["S", "8i", 0.2464, 0.2464, 0.384]], "relaxed_in": "r²SCAN", "starting_structure": "a calculated one, made by putting other elements into a structure from the Materials Project or the Crystallography Open Database and relaxing it with the learned potential PET-OMat"}, "values": {"host_band_gap_eV": 2.96, "stable_charges": [0, -1], "further_charges_may_be_stable": true, "transition_levels": [{"charges": "0/-1", "above_valence_band_eV": 0.71, "below_conduction_band_eV": 2.25, "kind": "hole localised at the defect"}], "formation_energy_with_fermi_level_at_valence_band_top_eV": {"0": 0.92, "-1": 1.63}, "formation_energy_with_fermi_level_in_mid_gap_eV": 0.15, "growth_for_these_energies": {"favours_the_defect": "most", "chemical_potentials_from_elements_at_0_K_eV": {"Zn": -1.32, "Ga": -1.55}, "in_equilibrium_with": ["the phases into which the crystal would decompose, in its place", "solid CuGaS₂ from the Materials Project", "solid ZnS from the Materials Project", "solid Cu₂GaS₃ from Alexandria"]}, "unpaired_electrons": {"0": 1, "-1": 0}, "capture_of_a_carrier": {"charge_before": 0, "captures": "electron", "zero_phonon_line_eV": 2.25, "relaxation_energy_eV": 0.15, "mean_phonon_energy_meV": null, "huang_rhys_factor": null, "classical_barrier_to_nonradiative_capture_eV": null, "emission_peak_if_radiative_eV": 2.1, "emission_width_at_300_K_eV": 0.21}}, "ground_state": {"method": "r²SCAN", "program": "our DFT code", "energy_above_hull_meV_per_atom": 38, "magnetic_order": "none"}, "notes_on_the_results": {"notes": ["Aligned by the mean electrostatic potential, HSE06's valence-band top lies 0.77 eV below r²SCAN's, and its conduction-band bottom 0.13 eV above r²SCAN's, whose gap is 2.06 eV with the supercell's settings. Unless it is said below, a deep level stays put while those edges move, so its depth changes by that edge's shift.", "At the level (0/−1) the hole is localised on and around one Cu (one with 4 S neighbours). Its energy is taken from the orbital that it empties, in the distorted cell with that orbital filled, since r²SCAN would spread it out, and moves with the valence-band top from r²SCAN to HSE06. It isn't known whether the defect can turn positive, since no starting structure put a second hole into the first one's distortion.", "At a charge of −1, it has 4 S at 2.34 Å, where Ga had 4 S at 2.30 Å. At a charge of 0 the defect has the localised hole. 36% of its orbital is on one Cu, with 35% on another Cu and 12% in all on two S, up to 6.7 Å away. The first Cu's 4 bonds to S, of 2.31 to 2.35 Å, change by between −0.01 and +0.02 Å. Farther out, one Zn at 3.87 Å moves most, by 0.07 Å.", "These energies put the crystal 38 meV per atom above its competing phases of other formulas, so it is taken as level with them, which narrows the chemical potentials' range or fixes them.", "At a charge of 0 the defect can capture an electron from the conduction-band bottom, which frees 2.25 eV. The atoms then move, by 0.9 amu^½ Å in mass-weighted distance, and give 0.15 eV to phonons, so the emission peaks at 2.10 eV. Of that relaxation, 0.10 eV is the correction for the cell's size, mostly for the ions' polarisation beyond it. The motion and its forces are only those within the cell. They relax too little within the cell for the phonons' energy to be told from noise, but by a classical estimate the band is 0.21 eV wide at half its height at 300 K. As it came, that energy is 36 meV, for a Huang–Rhys factor of 4.2, which is only for information. The two states' parabolas cross 7.2 eV up, which is the classical barrier to capture without light. Any error in HSE06's gap passes into these energies. With so little relaxation the barrier can't be told from noise either. In our tests in GaN, this method's emission peaks were 0.15 to 0.9 eV too low.", "With the Fermi level less than 1.33 eV below the conduction-band bottom its energy is below zero, so it would form until it had pushed the Fermi level back.", "Only the nearest neighbours are listed, so longer bonds may be left out. HSE06 often makes so wide a gap too narrow, by a few tenths of an eV or, in the widest, by over 2 eV, so levels may lie further from one edge or both than is given, and one just inside the true gap may be missed. The edges' error also passes into the formation energies of charged states, and of those with a shallow or localised carrier."]}, "run_times": {"this_property": ["Our DFT code, r²SCAN single point (8 atoms, 75 k-points): 9 s on 4 vCPUs (Intel Xeon Platinum 8124M).", "Our DFT code, HSE06 single point with band energies (8 atoms, 75 k-points, bands at 2 k-points): 36 s on 16 vCPUs (AMD EPYC).", "Our DFT code, r²SCAN single point with band energies (8 atoms, 147 k-points, bands at 4 k-points): 6 s on 4 vCPUs (Intel Xeon 6975P-C).", "Our DFT code, r²SCAN DFPT Γ-point phonons, permittivity and Born charges with their ground state (8 atoms, 5×5×5 k-mesh, further k-points of its own for the field's response): 28 s on 16 vCPUs (AMD EPYC).", "pydefect, finite-size charge corrections, 16 runs: 2 to 3 s each on 4 vCPUs (AMD EPYC), summing to 36 s.", "Its runs, timed or not, include those on the perfect crystal, and any on an element, but not those behind its hull of competing phases."]}}